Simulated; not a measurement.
{"formula": "LiCa3OsO6", "space_group": "R-3c", "property": "sound speeds, the Debye temperature, and rough estimates of the thermal conductivity", "method": {"name": "Christoffel's equation for sound, starting from the crystal as relaxed in optB86b-vdW", "program": "VASP 6.6.1", "run_in": "optB86b-vdW", "by_quantity": ["Debye temperature, longitudinal speed of sound, transverse speed of sound: optB86b-vdW, from the elastic constants"], "in_general": "The elastic constants, from strained cells in the ground state's own method, give the speeds and the Debye temperature. Cahill's model gives the conductivity of a glass, and Slack's formula a rough one for the crystal, with no scattering calculated and the anharmonicity guessed from Poisson's ratio. In our test on 51 measured crystals, with r²SCAN's elastic constants, Slack's was typically off by a factor of 2.6, either way. The ground state's own program gives the stresses. Our own scripts fit the elastic constants to them, and apply the published formulas."}, "structure": {"cell": {"a": 9.232, "c": 10.737}, "sites": [["Li", "6a", 0, 0, 0.25], ["Ca", "18e", 0.3563, 0, 0.25], ["Os", "6b", 0, 0, 0], ["O", "36f", 0.0274, 0.185, 0.3927]], "relaxed_in": "optB86b-vdW", "starting_structure": "a measured one from the Crystallography Open Database"}, "values": {"longitudinal_sound_speed_of_a_polycrystal_in_km/s": 6.04, "shear_sound_speed_of_a_polycrystal_in_km/s": 3.4, "Debye_mean_of_the_sound_speeds_in_km/s": 3.78, "highest_sound_speed_in_any_direction_in_km/s": 6.36, "lowest_sound_speed_in_any_direction_in_km/s": 3.11, "acoustic_impedance_of_a_polycrystal_in_MRayl": 31.4, "Debye_temperature_from_the_elastic_constants_in_K": 491, "least_lattice_thermal_conductivity_at_300_K_by_Cahill's_model_in_W/(m_K)": 1.15, "lattice_thermal_conductivity_at_300_K_by_Slack's_formula_in_W/(m_K)": 5.4}, "notes_on_the_results": {"notes": ["Sound, from the elastic constants by VASP's optB86b-vdW: in a polycrystal 6.04 km/s lengthwise and 3.40 in shear, from a bulk modulus of 110 GPa, a shear modulus of 60.2 GPa and a density of 5.20 g/cm³. Its acoustic impedance is 31.4 MRayl.", "The three waves' speeds in km/s are 6.01, 3.49 and 3.11 along a; 6.36, 3.48 and 3.48 along c. Over all directions they range from 3.11 to 6.36.", "Debye temperature: 491 K, from a mean speed of 3.78 km/s, which is over the single crystal's directions and weights the slowest waves most.", "Cahill's model gives 1.15 W/(m K) at 300 K for the conductivity that its lattice would have as a glass, which is roughly the least that it could have.", "Slack's formula gives 5.4 W/(m K) at 300 K, for 22 atoms in the primitive cell and a Grüneisen parameter of 1.59, which is only guessed from Poisson's ratio, 0.27. No scattering of phonons was calculated."]}, "run_times": {"this_calculation": ["The learned potential PET-OMat, finite-difference Hessian to precondition DFT's relaxation, 5 runs (22 atoms): 11 to 15 s each on 4 vCPUs (AMD EPYC), summing to 65 s.", "VASP, optB86b-vdW relaxation in a fixed cell for the elastic constants, 5 runs (22 atoms, 256 k-points, spin-polarised): from 6.4 min (2 steps) to 23 min (3 steps) on 32 vCPUs, summing to 91 min.", "Together these used 49 vCPU-hours."]}}